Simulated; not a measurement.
{"formula": "C12H10CoN4O6V2", "space_group": "P-1", "property": "effective masses", "method": {"name": "r²SCAN+rVV10 without spin–orbit coupling or phonons, as the bare bands' conductivity masses, averaged over each edge's carriers at 300 K", "program": "The DFT code and BoltzTraP2 26.3.1"}, "notes": ["A carrier's mass is the harmonic mean over directions.", "The distance to the next band is the least at one k-point, among the states within 0.1 eV of the edge.", "The moments are held in their order, which a real crystal may have lost at 300 K. Another order, even of nearly the same energy, can halve or double a heavy mass.", "Values are capped at 50 mₑ. A heavier mass is only rough, and the interpolation's noise can make it far too light.", "Coordinates of k are in the reciprocal axes of the conventional cell.", "The remaining notes are on the crystal's structure and ground state.", "Without a U, the gap in r²SCAN+rVV10 of a compound with moments on an open d shell can be several times too narrow.", "r²SCAN+rVV10 can choose the wrong magnetic order, or give one to a crystal that really has none."], "caution": "Some of these results are doubtful; see the notes after them.", "structure": {"cell": {"a": 7.789, "b": 8.604, "c": 11.494, "alpha": 105.84, "beta": 95.76, "gamma": 101.51}, "sites": [["Co", "2i", 0.117, 0.3316, 0.4095], ["V", "2i", 0.2625, 0.7612, 0.472], ["V", "2i", 0.3471, 0.0278, 0.3123], ["C", "2i", 0.0472, 0.5475, 0.7964], ["C", "2i", 0.1517, 0.3419, 0.9486], ["C", "2i", 0.1854, 0.7951, 0.804], ["C", "2i", 0.2115, 0.2575, 0.0256], ["C", "2i", 0.2235, 0.5123, 0.9764], ["C", "2i", 0.2338, 0.2102, 0.6186], ["C", "2i", 0.2662, 0.7616, 0.9016], ["C", "2i", 0.3424, 0.3386, 0.1275], ["C", "2i", 0.3474, 0.597, 0.0818], ["C", "2i", 0.3525, 0.2441, 0.7224], ["C", "2i", 0.3947, 0.4586, 0.6496], ["C", "2i", 0.409, 0.5092, 0.1556], ["O", "2i", 0.0943, 0.7959, 0.5446], ["O", "2i", 0.2017, 0.147, 0.3152], ["O", "2i", 0.246, 0.5578, 0.4248], ["O", "2i", 0.2545, 0.8361, 0.3418], ["O", "2i", 0.4112, 0.9907, 0.1797], ["O", "2i", 0.4658, 0.8583, 0.5717], ["N", "2i", 0.0494, 0.6613, 0.7392], ["N", "2i", 0.1778, 0.6025, 0.8962], ["N", "2i", 0.2615, 0.3448, 0.5738], ["N", "2i", 0.4545, 0.4032, 0.7426], ["H", "2i", 0.0459, 0.5719, 0.2295], ["H", "2i", 0.0542, 0.2746, 0.8672], ["H", "2i", 0.1584, 0.1247, 0.0047], ["H", "2i", 0.1304, 0.0997, 0.5741], ["H", "2i", 0.2166, 0.9044, 0.7746], ["H", "2i", 0.3753, 0.8359, 0.9725], ["H", "2i", 0.3725, 0.1716, 0.783], ["H", "2i", 0.3908, 0.267, 0.1817], ["H", "2i", 0.3941, 0.7304, 0.1062], ["H", "2i", 0.4521, 0.5776, 0.6389]], "relaxed_in": "r²SCAN+rVV10", "starting_structure": "a measured one from the Crystallography Open Database"}, "values": {"electron_mass_mₑ": 34, "electron_masses_by_direction_mₑ": {"at 18° from the normal to the bc plane": 22, "at 16° from b": 25, "normal to the ab plane": "over 50"}, "electron_density_of_states_mass_mₑ": 11, "effective_density_of_conduction_states_at_300_K_per_cm3": 9.2e+20, "conduction_bottom_at": "zone-boundary point k = (0.5, 0, −0.5)", "distance_to_the_next_conduction_band_of_its_spin_eV": 0.05, "hole_mass_mₑ": "over 50", "hole_masses_by_direction_mₑ": {"at 10° from the normal to the bc plane": 44, "at 6° from b": "over 50", "at 2° from the normal to the ab plane": "over 50"}, "hole_density_of_states_mass_mₑ": 14, "effective_density_of_valence_states_at_300_K_per_cm3": 1.3e+21, "valence_top_at": "zone-boundary point k = (0, 0, 0.5)", "distance_to_the_next_valence_band_of_its_spin_eV": 0.04}, "ground_state": {"method": "r²SCAN+rVV10", "program": "dft", "energy_above_hull_meV_per_atom": 183, "magnetic_order": "antiferromagnetic"}, "notes_on_the_results": {"notes": ["Electrons, whose edge lies at the zone-boundary point k = (0.5, 0, −0.5): 22.1 mₑ at 18° from the normal to the bc plane, 24.7 at 16° from b and 430 normal to the ab plane, with a harmonic mean of 34.1. Their density-of-states mass, with all bands and valleys, is 11.0 mₑ. At the edge's own wavevector, the next band of its spin lies 0.10 eV higher. Among the states within 0.1 eV of the edge, that vertical distance falls to about 0.05 eV.", "Holes, whose edge lies at the zone-boundary point k = (0, 0, 0.5): 44.5 mₑ at 10° from the normal to the bc plane, 55 at 6° from b and 830 at 2° from the normal to the ab plane, with a harmonic mean of 72. Their density-of-states mass, with all bands and valleys, is 13.8 mₑ. At the edge's own wavevector, the next band of its spin lies 0.09 eV lower. Among the states within 0.1 eV of the edge, that vertical distance falls to about 0.04 eV.", "HSE06 puts the conduction bottom at zone-boundary point k = (0, 0.5, −0.5), so the electrons' masses may differ from these.", "HSE06 puts the valence top at Γ, so the holes' masses may differ from these.", "The gap of these bands, 1.43 eV, is well under HSE06's, 3.09, but HSE06 can overstate the gaps of such compounds, so either may be the nearer.", "The remaining notes are on the crystal's structure and ground state.", "Its volume ends 5% smaller than in the measured structure from which it began."], "on_the_method": {"known_error": "We have no test on magnets or on bands as narrow as its electrons' and holes', whose masses depend strongly on the functional, and whose real carriers often hop as small polarons."}}, "run_times": {"this_property": ["r²SCAN+rVV10 single point with band energies, 4 runs (70 atoms, 60 k-points, spin-polarised): from 3.5 min (bands at 42 k-points) to 12 min (bands at 320 k-points) on 16 vCPUs (AMD EPYC), summing to 35 min.", "BoltzTraP2, band interpolation and Boltzmann transport (70 atoms, 12 bands, 275 irreducible k-points): 4 s on 4 vCPUs (AMD EPYC).", "Together these used 9.3 vCPU-hours."]}}